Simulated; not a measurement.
{"formula": "Ge2Sb2Te5", "space_group": "P-3m1", "property": "surface energy and work function", "of": {"face": "(0 0 0 1)", "termination": "Te, with Ge at 1.40 Å beneath it as cut"}, "method": {"name": "r²SCAN+rVV10 on a slab", "program": "dft", "known_error": "In our r²SCAN tests, work functions were 0.2 eV too low on average and up to 0.7 (37 faces of 16 crystals), and five elements' mean surface energies within 21% of measurement; compounds' are untested."}, "notes": ["The surface stress is rough: in our test on one face of a metal, it went from 0.8 to 1.9 N/m with the mesh and the thickness.", "Layers, chains or molecules can stay where the learned potential left them, with forces under the limit, so the outer atoms' moves are unsure.", "The cut breaks no bond between nearest neighbours.", "The slab is bare and stoichiometric. A learned potential (PET-OMat) chose its cut and starting positions, from which r²SCAN+rVV10 relaxed it. A reconstruction may have been missed, and no other thickness was tried.", "The values leave out spin–orbit coupling."], "caution": "Some of these results are doubtful; see the notes after them.", "structure": {"cell": {"a": 4.212, "c": 17.708}, "sites": [["Ge", "2c", 0, 0, 0.3343], ["Sb", "2d", "1/3", "2/3", 0.1138], ["Te", "1a", 0, 0, 0], ["Te", "2d", "1/3", "2/3", 0.4136], ["Te", "2d", "1/3", "2/3", 0.7877]], "relaxed_in": "r²SCAN+rVV10", "starting_structure": "a calculated one from the Materials Project", "slab": {"atoms": 9, "thickness_A": 17.7, "surface_cell": {"a": 4.21, "b": 4.21, "gamma": 120.0}}}, "values": {"surface_energy_J_per_m2": 0.15, "cleavage_energy_meV_per_A2": 19.0, "work_function_eV": null, "tensile_surface_stress_averaged_over_directions_N_per_m": 0.4, "outer_atoms_move_out_from_slab_middle_A": {"Te": 0.03}}, "ground_state": {"method": "r²SCAN+rVV10", "program": "dft", "energy_above_hull_meV_per_atom": 29, "magnetic_order": "none"}, "notes_on_the_results": {"notes": ["The crystal has next to no gap, but the slab has one of 0.44 eV, and its Fermi level is taken at the middle of that. So its levels are unreliable, and aren't given as values.", "The remaining notes are on the crystal's structure and ground state.", "Another structure of this formula, one from the Materials Project in space group P-3m1 too but with its atoms arranged differently, lies 5 meV per atom below the crystal.", "The ground state's bands, in r²SCAN+rVV10, touch or overlap only slightly, and that functional can close a real gap.", "Spin–orbit coupling takes the ground state's density of states at the Fermi level from 0.06 to 0.03 per eV per atom."]}, "run_times": {"this_property": ["The learned potential PET-OMat, first guess at the structure, which DFT may not use (9 atoms): 14 s on 4 vCPUs (AMD EPYC).", "The learned potential PET-OMat, screening and relaxations of candidate slabs, 3 runs (at most 112 atoms): from 52 s (1 face) to 4.6 min (14 faces) on 16 vCPUs, summing to 6.5 min.", "r²SCAN+rVV10 relaxation in a fixed cell, 5 runs (cell with vacuum): from 14 s (9 atoms, 81 k-points, 3 steps) to 58 min (54 atoms, 15 k-points, 14 steps) on 16 vCPUs (AMD EPYC), summing to 94 min.", "r²SCAN+rVV10 single point (9 atoms, 169 k-points, cell with vacuum): 16 s on 4 vCPUs (AMD EPYC).", "r²SCAN+rVV10 single point, 8 runs: from 13 s (9 atoms, 676 k-points) to 7.0 min (54 atoms, 21 k-points, cell with vacuum) on 16 vCPUs, summing to 17 min.", "r²SCAN+rVV10 single point (54 atoms, 28 k-points, cell with vacuum): 2.2 min on 32 vCPUs (AMD EPYC).", "r²SCAN+rVV10 single point with band energies (9 atoms, 169 k-points, bands at 16 k-points, cell with vacuum): 8 s on 16 vCPUs (AMD EPYC).", "Together these used 33 vCPU-hours.", "These runs were for 5 cuts of its faces together."]}}